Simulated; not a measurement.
{"title": "Electromigration barriers: the Cu vacancy on Cu2Al3(10-10)", "crystal": {"formula": "Cu2Al3", "structure": "D513", "space group": "P-3m1 (164)", "r²SCAN conventional cell's edges in Å, and its angles": [4.102, 4.102, 4.992, 90.0, 90.0, 120.0]}, "face": "An ideal cut, bare and relaxed, with no search for a reconstruction or segregation. It has Al and Cu outermost. Of this plane's 3 ideal cuts it's the lowest in r²SCAN, at the exact composition. Those cuts are all between whole layers. A face with only part of its top layer wasn't among them, and can be lower.", "method": "Plane-wave PAW DFT, in a periodic slab of 84 atoms, 8.3 Å thick, with its lowest layers held, about 15 Å of vacuum and a dipole correction, at the perfect crystal's lattice at 0 K, with no spin–orbit coupling or zero-point energy. The learned potential PET-MAD proposed the starting structures, and gives none of the values. Structures and vibrations are r²SCAN's, without spin, with 0.25 eV of Gaussian smearing and k-points about 0.26 Å⁻¹ apart. Energies are single points on an interpolated mesh that is twice as fine, extrapolated from 0.15 eV of smearing to none, each with a search for lower electronic and magnetic states at 0.31 Å⁻¹. PBEsol and RPBE take those structures, scaled to their own volumes of the crystal. The smooth cutoff's middle is 450 eV in r²SCAN and 360 eV in the others. The vibrations of form 2, the saddle of hop 7 and the saddle of hop 8 were run separately, in 19 minutes on an H100, and aren't among its listed runs.", "lab_check": "This method missed its lab check. The main method differed from 11 measured barriers of a metal's own adatom, on faces of Al, Cu, Ir, Rh and W, by 22% on average (9 too high), and gave no value for 1 more. Our limit for passing is 20%. Vacancies, formation energies and compounds' faces are unchecked.", "our_tests": "In r²SCAN, on pure metals, larger slabs moved 47 defects' easiest barriers on average by 5% of their mean size (0.29 eV at most, and 8 by over 10%), their formation energies by 10% (0.22 eV, and 22), and 39 activation energies by 4% (0.28 eV, and 7). Denser k-points moved barriers and activation energies by under 1% on average, and δD's prefactor by up to twofold. Compounds' faces weren't tested so. A search can miss a lower form or route. ", "about": "As this defect travels it carries 1 Cu atom the other way. A migration barrier is the highest saddle of the lowest route found on which the defect advances without end, over the lowest form that has the same atoms, which needn't lie on that route. How much it carries depends on its number too, so the activation energy adds its formation energy, with atoms taken from or given to the bulk. That is an effective energy at 300 °C, with the chemical potentials that the bulk's single defects set at the exact composition. δD is its number per area in equilibrium, with its vibrations' entropy, times its diffusion coefficient and an atom's volume, on a terrace with no steps or thermal expansion. Neither δD nor the activation energy is given where it forms for under 0.15 eV in this slab, since a face with so cheap a defect wouldn't stay as it was cut. Rates are from classical harmonic transition-state theory, with the forms in equilibrium with each other, and are poor for barriers under about 0.15 eV. All methods use r²SCAN's vibrations of all the free atoms, in which any mode under 0.6 THz counts as that, but for a saddle's unstable one. Diffusion is that of a walk on the listed hops. A hop with no prefactor of its own takes that of r²SCAN's limiting one, and a form with no vibrations of its own takes the entropy of r²SCAN's lowest. The walk's count of parallel paths can be threefold off. The temperatures stand for a working chip, an accelerated test and the hottest step in making its wiring, at zero pressure. The current's force isn't calculated here. Lengths are in Å, volumes in Å³, charges in e and moments in μB. Directions have three indices. Bader charges are rough, and are left out where the program found their basins unstable. In r²SCAN the Cu vacancy on (10-10) rests at 0 K as Cu vacancy, Al on Cu's site and Cu on Al's site, which is 0.08 eV lower, and its barrier counts from there.", "search": {"about": "The potential tried hops of near atoms of either element into an empty site, and of two in a chain where one alone fell back. The defect had to stay within about 5 Å across, with at most three further misplaced atoms or empty sites, and no deeper than 1.6 Å. That width left out its displaced neighbours. A second search, from another seed, went on from the first. It sought no saddle over 7 eV. r²SCAN screened the likely hops by single points, and refined the lowest routes by climbing-image elastic bands.", "on the potential": {"forms": 42, "elastic bands": 174}, "in r²SCAN": {"single points": 45, "relaxations": 10, "elastic bands": 8}}, "effective formation energy of its lowest form, eV": {"RPBE": -0.06}, "supercell": [[12.3051, 0.0, 0.0], [0.0, 9.9833, 0.0], [0.0, 0.0, 23.0]], "top layers of the clean face, in r²SCAN": {"Al": {"mean Bader charge": 1.26}, "Cu": {"mean Bader charge": -1.68}}, "forms, with energies over each method's lowest": [{"form": 1, "energy, eV": {"r²SCAN": 0.0, "PBEsol": 0.0, "RPBE": 0.0}, "in r²SCAN": {"parts": [{"part": "Cu vacancy", "site's depth under the top": 0.1, "neighbours": {"Al": "1 at 1.80, 1 at 2.36, 1 at 2.54, 1 at 2.58", "Cu": "1 at 2.72, 1 at 2.76, 1 at 2.77"}, "neighbours in the perfect cell": {"Al": "1 at 2.36, 4 at 2.49", "Cu": "2 at 2.69"}}, {"part": "Al on Cu's site", "site's depth under the top": 0.1, "neighbours": {"Al": "1 at 2.53, 1 at 2.58, 1 at 2.66, 1 at 2.87", "Cu": "1 at 2.60, 1 at 2.70, 1 at 2.95"}}, {"part": "Cu on Al's site", "site's depth under the top": 1.0, "neighbours": {"Al": "1 at 2.51, 3 at 2.56, 1 at 2.60, 1 at 2.68", "Cu": "1 at 2.54, 1 at 2.55, 1 at 2.56"}}], "the parts' distances from each other, from an antisite's lattice site": [4.1, 2.49, 2.49], "other atoms far off any site, with that distance": [["Al", 0.66], ["Al", 0.64]], "structure": {"elements, in order": "Al18Cu12Al30Cu23", "positions": [[2.0509, 1.7482, 6.5], [0.0, 3.2434, 7.6841], [2.0509, 0.0, 8.8681], [2.0509, 6.7399, 6.5], [0.0, 8.2351, 7.6841], [2.0509, 4.9917, 8.8681], [6.1526, 1.7482, 6.5], [4.1017, 3.2434, 7.6841], [6.1526, 0.0, 8.8681], [6.1526, 6.7399, 6.5], [4.1017, 8.2351, 7.6841], [6.1526, 4.9917, 8.8681], [10.2543, 1.7482, 6.5], [8.2034, 3.2434, 7.6841], [10.2543, 0.0, 8.8681], [10.2543, 6.7399, 6.5], [8.2034, 8.2351, 7.6841], [10.2543, 4.9917, 8.8681], [2.0509, 4.1946, 6.5], [0.0, 0.797, 7.6841], [2.0509, 9.1863, 6.5], [0.0, 5.7887, 7.6841], [6.1526, 4.1946, 6.5], [4.1017, 0.797, 7.6841], [6.1526, 9.1863, 6.5], [4.1017, 5.7887, 7.6841], [10.2543, 4.1946, 6.5], [8.2034, 0.797, 7.6841], [10.2543, 9.1863, 6.5], [8.2034, 5.7887, 7.6841], [0.0219, 1.7733, 10.0357], [2.064, 3.2056, 11.3972], [0.0195, 0.1626, 12.5219], [0.1942, 0.6635, 15.1277], [0.0951, 3.2005, 14.6741], [-0.0021, 6.7728, 10.0484], [2.0501, 8.2191, 11.3676], [-0.0274, 5.0117, 12.4352], [1.9985, 6.7513, 13.7804], [-0.0371, 8.1481, 14.7761], [4.0964, 1.775, 10.0384], [6.1199, 3.2336, 11.3646], [4.0253, 0.474, 12.9243], [6.2656, 1.7507, 13.7462], [3.9753, 3.0263, 14.1778], [4.102, 6.7899, 10.0428], [6.1562, 8.2204, 11.3353], [4.1205, 5.144, 12.3934], [6.2163, 6.7212, 13.7291], [4.1155, 8.195, 14.4014], [8.1793, 1.7662, 10.0574], [10.2581, 3.2303, 11.3401], [8.2225, 0.0071, 12.4555], [10.2363, 1.7581, 13.7351], [8.22, 3.2244, 14.8936], [8.2098, 6.7707, 10.0437], [10.271, 8.2317, 11.3765], [8.1978, 4.9208, 12.4977], [10.216, 6.7418, 13.7554], [8.1879, 8.2301, 14.8162], [-0.0014, 4.2339, 10.0938], [2.101, 0.7165, 11.216], [2.0272, 4.3427, 13.684], [-0.0087, 9.2471, 10.1491], [2.0245, 5.7533, 11.2449], [1.9894, 9.2406, 13.6786], [-0.0365, 5.6873, 14.709], [4.0962, 4.2462, 10.0865], [6.0786, 0.7474, 11.3005], [6.1322, 4.2422, 13.7713], [1.8986, 1.7865, 13.5199], [4.1057, 9.2702, 10.1978], [6.1942, 5.7624, 11.2248], [6.1834, 9.2516, 13.6344], [4.1024, 5.6918, 14.6412], [8.2015, 4.2353, 10.1217], [10.2632, 0.7685, 11.2399], [10.2705, 4.2496, 13.7817], [8.2266, 0.7143, 14.729], [8.2191, 9.2336, 10.0982], [10.2354, 5.7634, 11.2577], [10.2692, 9.2771, 13.7576], [8.2084, 5.7048, 14.7395]]}}}, {"form": 2, "energy, eV": {"r²SCAN": 0.08, "PBEsol": 0.08, "RPBE": 0.03}, "in r²SCAN": {"parts": [{"part": "Cu vacancy", "site's depth under the top": 0.1}], "its vibrations' entropy over form 1's, in k": -0.3, "its share of these defects at 300 °C": 0.07}}, {"form": 3, "energy, eV": {"r²SCAN": 0.35, "PBEsol": 0.3, "RPBE": 0.24}, "in r²SCAN": {"parts": [{"part": "Cu vacancy", "site's depth under the top": 1.0}, {"part": "Cu vacancy", "site's depth under the top": 0.1}, {"part": "Cu on Al's site", "site's depth under the top": 1.0}, {"part": "Al adatom", "height over the top": 0.83, "straight beneath": "Al, 6.7 down", "neighbours": {"Cu": "1 at 2.41, 1 at 2.44", "Al": "1 at 2.68, 2 at 2.76"}}], "the parts' distances from each other, from an antisite's lattice site": [4.21, 2.51, 1.91, 2.49, 4.56, 3.49], "other atoms far off any site, with that distance": [["Al", 0.67], ["Al", 0.64]]}}, {"form": 4, "energy, eV": {"r²SCAN": 0.84, "PBEsol": 0.77, "RPBE": 0.7}, "in r²SCAN": {"parts": [{"part": "Cu vacancy", "site's depth under the top": 1.0}, {"part": "Al on Cu's site", "site's depth under the top": 0.1}, {"part": "Cu on Al's site", "site's depth under the top": 1.0}], "the parts' distances from each other, from an antisite's lattice site": [4.21, 2.51, 2.49]}}, {"form": 5, "energy, eV": {"r²SCAN": 0.85, "PBEsol": 0.84, "RPBE": 0.54}, "in r²SCAN": {"parts": [{"part": "Cu vacancy", "site's depth under the top": 0.1}, {"part": "Cu vacancy", "site's depth under the top": 0.1}, {"part": "Cu adatom", "height over the top": 0.92, "straight beneath": "Al, 4.4 down", "neighbours": {"Al": "2 at 2.38, 1 at 2.44", "Cu": "1 at 2.50"}}], "the parts' distances from each other": [4.99, 3.1, 3.68], "other atoms far off any site, with that distance": [["Al", 0.87], ["Al", 0.62]]}}, {"form": 6, "energy, eV": {"r²SCAN": 0.88, "PBEsol": 0.85, "RPBE": 0.69}, "in r²SCAN": {"parts": [{"part": "Cu vacancy", "site's depth under the top": 1.0}]}}, {"form": 7, "energy, eV": {"r²SCAN": 0.94, "PBEsol": 0.92, "RPBE": 0.76}, "in r²SCAN": {"parts": [{"part": "Cu vacancy", "site's depth under the top": 0.1}, {"part": "Cu vacancy", "site's depth under the top": 0.1}, {"part": "Cu adatom", "height over the top": 0.9, "straight beneath": "no atom", "neighbours": {"Al": "1 at 2.34, 2 at 2.45", "Cu": "2 at 2.63, 1 at 2.83"}}], "the parts' distances from each other": [4.1, 4.11, 4.11]}}, {"form": 8, "energy, eV": {"r²SCAN": 1.0, "PBEsol": 0.99, "RPBE": 0.81}, "in r²SCAN": {"parts": [{"part": "Al vacancy", "site's depth under the top": 0.0}, {"part": "Al on Cu's site", "site's depth under the top": 0.1}, {"part": "Al on Cu's site", "site's depth under the top": 1.0}, {"part": "Cu on Al's site", "site's depth under the top": 1.0}], "the parts' distances from each other, from an antisite's lattice site": [2.49, 2.52, 2.73, 4.21, 2.49, 2.51], "other atoms far off any site, with that distance": [["Al", 0.62]]}}, {"form": 9, "energy, eV": {"r²SCAN": 1.41, "PBEsol": 1.37, "RPBE": 1.11}, "in r²SCAN": {"parts": [{"part": "Al vacancy", "site's depth under the top": 1.0}, {"part": "Cu vacancy", "site's depth under the top": 1.0}, {"part": "Al adatom", "height over the top": 1.0, "straight beneath": "Al, 6.9 down", "neighbours": {"Cu": "2 at 2.40", "Al": "2 at 2.74, 1 at 2.77"}}], "the parts' distances from each other": [2.51, 3.79, 2.15], "other atoms far off any site, with that distance": [["Al", 0.63], ["Al", 0.63]]}}], "hops, with energies likewise": [{"hop": 1, "from form": 4, "to form": 8, "moves": ["Al goes 1.67 Å, from Al's site to Cu's site"], "saddle, eV": {"r²SCAN": 1.05, "PBEsol": 0.97, "RPBE": 0.85}}, {"hop": 2, "from form": 2, "to form": 2, "moves": ["Cu goes 4.99 Å, from Cu's site to Cu's site"], "saddle, eV": {"r²SCAN": 1.1, "PBEsol": 1.04, "RPBE": 0.8}, "r²SCAN Vineyard prefactor from form 1, THz": 4.2, "note": "To within 0.15 Å, its saddle is also that of hop 3, and they share its rate in the diffusion."}, {"hop": 3, "from form": 2, "to form": 5, "moves": ["Cu goes 3.68 Å, from Cu's site to off the sites"], "saddle, eV": {"r²SCAN": 1.1, "PBEsol": 1.04, "RPBE": 0.8}, "note": "To within 0.15 Å, its saddle is also that of hop 2, and they share its rate in the diffusion."}, {"hop": 4, "from form": 8, "to form": 3, "moves": ["Al goes 2.48 Å, from Cu's site to Al's site", "Al goes 1.47 Å, from Cu's site to off the sites"], "saddle, eV": {"r²SCAN": 1.31, "PBEsol": 1.2, "RPBE": 1.05}}, {"hop": 5, "from form": 3, "to form": 9, "moves": ["Cu goes 2.48 Å, from Al's site to Cu's site"], "saddle, eV": {"r²SCAN": 1.44, "PBEsol": 1.37, "RPBE": 1.16}}, {"hop": 6, "from form": 2, "to form": 7, "moves": ["Cu goes 4.11 Å, from Cu's site to off the sites"], "saddle, eV": {"r²SCAN": 1.56, "PBEsol": 1.5, "RPBE": 1.22}, "r²SCAN Vineyard prefactor from form 1, THz": 22.0}, {"hop": 7, "from form": 6, "to form": 2, "moves": ["Cu goes 2.85 Å, from Cu's site to Cu's site"], "saddle, eV": {"r²SCAN": 1.61, "PBEsol": 1.5, "RPBE": 1.22}, "r²SCAN Vineyard prefactor from form 1, THz": 160.0}, {"hop": 8, "from form": 2, "to form": 4, "moves": ["Cu goes 2.63 Å, from Cu's site to Al's site", "Al goes 2.62 Å, from Al's site to Cu's site"], "saddle, eV": {"r²SCAN": 1.65, "PBEsol": 1.52, "RPBE": 1.29}, "r²SCAN Vineyard prefactor from form 1, THz": 65.0}], "directions": {"along [010]": {"the hops in one period of r²SCAN's route, each in some orientation and sense": [6, 6], "limiting hop": {"r²SCAN": 6, "PBEsol": 6, "RPBE": 7}, "migration barrier, eV": {"r²SCAN": 1.56, "PBEsol": 1.5, "RPBE": 1.22, "spread": "0.34 eV, or 24% of their mean size"}, "form 1 isn't on this route, whose barrier from its own lowest form is, in eV": {"r²SCAN": 1.48, "PBEsol": 1.42, "RPBE": 1.19}, "rates": {"r²SCAN unstable mode, i THz": 1.6, "r²SCAN Vineyard prefactor from form 1, in the fixed cell, THz": 22.0, "prefactor in a method with another limiting hop or lowest form, from r²SCAN's vibrations of those, as used, THz": {"RPBE": 160.0}, "log10 of the passages over one such saddle each way, per second, over the number of defects in the lowest form": {"100 °C": {"r²SCAN": -7.7, "PBEsol": -7.0, "RPBE": -2.2, "spread": 5.5}, "300 °C": {"r²SCAN": -0.3, "PBEsol": 0.1, "RPBE": 3.5, "spread": 3.8}, "400 °C": {"r²SCAN": 1.7, "PBEsol": 2.1, "RPBE": 5.1, "spread": 3.4}}}, "log10 of the defect's own diffusion coefficient at 300 °C, in cm²/s": {"r²SCAN": -15.2, "PBEsol": -14.3, "RPBE": -11.9}, "limiting saddle, in r²SCAN": {"moving atoms": [{"element": "Cu", "off the straight line": 1.17, "neighbours": {"Cu": "1 at 2.30", "Al": "1 at 2.49, 1 at 2.59, 1 at 3.00"}, "Bader charge": -0.42}], "structure": {"elements, in order": "Al18Cu12Al30Cu23", "positions": [[2.0509, 1.7482, 6.5], [0.0, 3.2434, 7.6841], [2.0509, 0.0, 8.8681], [2.0509, 6.7399, 6.5], [0.0, 8.2351, 7.6841], [2.0509, 4.9917, 8.8681], [6.1526, 1.7482, 6.5], [4.1017, 3.2434, 7.6841], [6.1526, 0.0, 8.8681], [6.1526, 6.7399, 6.5], [4.1017, 8.2351, 7.6841], [6.1526, 4.9917, 8.8681], [10.2543, 1.7482, 6.5], [8.2034, 3.2434, 7.6841], [10.2543, 0.0, 8.8681], [10.2543, 6.7399, 6.5], [8.2034, 8.2351, 7.6841], [10.2543, 4.9917, 8.8681], [2.0509, 4.1946, 6.5], [0.0, 0.797, 7.6841], [2.0509, 9.1863, 6.5], [0.0, 5.7887, 7.6841], [6.1526, 4.1946, 6.5], [4.1017, 0.797, 7.6841], [6.1526, 9.1863, 6.5], [4.1017, 5.7887, 7.6841], [10.2543, 4.1946, 6.5], [8.2034, 0.797, 7.6841], [10.2543, 9.1863, 6.5], [8.2034, 5.7887, 7.6841], [0.0134, 1.7717, 10.0529], [2.0409, 3.2217, 11.3936], [-0.0452, 0.3599, 12.7847], [2.1707, 1.6924, 13.8285], [-0.0022, 3.1019, 14.3935], [-0.0259, 6.7742, 10.0394], [2.0532, 8.1918, 11.2242], [-0.0007, 5.0912, 12.4226], [2.0754, 6.7167, 13.6525], [0.038, 8.241, 14.597], [4.0834, 1.7706, 10.0543], [6.1501, 3.231, 11.3787], [4.1437, 0.1134, 12.6462], [6.1079, 1.7259, 13.7757], [4.1119, 3.2473, 14.7288], [4.1247, 6.7652, 10.0384], [6.1591, 8.2182, 11.3526], [4.105, 5.0321, 12.456], [6.1454, 6.7408, 13.7528], [4.0898, 8.2654, 14.7598], [8.202, 1.7669, 10.053], [10.2628, 3.2337, 11.3665], [8.1971, -0.01, 12.4518], [10.1312, 1.7347, 13.7473], [8.1641, 3.2143, 14.8428], [8.2075, 6.7644, 10.0442], [10.2571, 8.2189, 11.3791], [8.1954, 4.978, 12.4775], [10.2319, 6.7283, 13.7821], [8.1901, 8.2101, 14.7963], [0.0002, 4.238, 10.0987], [2.0402, 0.7416, 11.3114], [2.0594, 4.2493, 13.7426], [-0.0141, 9.2668, 10.1854], [2.0626, 5.7419, 11.1997], [2.0186, 9.1781, 13.4424], [0.0229, 5.7108, 14.669], [4.1027, 4.2326, 10.1108], [6.1304, 0.7623, 11.2549], [6.1478, 4.2645, 13.7716], [2.3616, -0.156, 15.6259], [4.1176, 9.2533, 10.1573], [6.1616, 5.7574, 11.235], [6.1802, 9.2275, 13.6995], [4.0837, 5.7485, 14.6988], [8.2011, 4.2327, 10.1154], [10.2782, 0.7539, 11.2615], [10.2357, 4.2578, 13.7601], [8.1449, 0.7057, 14.7202], [8.2048, 9.2301, 10.0933], [10.2322, 5.758, 11.2373], [10.2188, 9.231, 13.7087], [8.1849, 5.7015, 14.7261]]}}}, "across [010]": {"the hops in one period of r²SCAN's route, each in some orientation and sense": [2], "limiting hop": {"r²SCAN": 2, "PBEsol": 2, "RPBE": 2}, "migration barrier, eV": {"r²SCAN": 1.1, "PBEsol": 1.04, "RPBE": 0.8, "spread": "0.30 eV, or 31% of their mean size"}, "form 1 isn't on this route, whose barrier from its own lowest form is, in eV": {"r²SCAN": 1.02, "PBEsol": 0.96, "RPBE": 0.77}, "rates": {"r²SCAN unstable mode, i THz": 1.8, "r²SCAN Vineyard prefactor from form 1, in the fixed cell, THz": 4.2, "log10 of the passages over one such saddle each way, per second, over the number of defects in the lowest form": {"100 °C": {"r²SCAN": -2.2, "PBEsol": -1.4, "RPBE": 1.8, "spread": 4.0}, "300 °C": {"r²SCAN": 2.9, "PBEsol": 3.5, "RPBE": 5.6, "spread": 2.7}, "400 °C": {"r²SCAN": 4.4, "PBEsol": 4.9, "RPBE": 6.6, "spread": 2.2}}}, "log10 of the defect's own diffusion coefficient at 300 °C, in cm²/s": {"r²SCAN": -12.0, "PBEsol": -11.4, "RPBE": -9.4}, "limiting saddle, in r²SCAN": {"moving atoms": [{"element": "Cu", "off the straight line": 1.94, "neighbours": {"Cu": "1 at 2.35, 1 at 2.45", "Al": "1 at 2.38"}, "Bader charge": -0.26}], "structure": {"elements, in order": "Al18Cu12Al30Cu23", "positions": [[2.0509, 1.7482, 6.5], [0.0, 3.2434, 7.6841], [2.0509, 0.0, 8.8681], [2.0509, 6.7399, 6.5], [0.0, 8.2351, 7.6841], [2.0509, 4.9917, 8.8681], [6.1526, 1.7482, 6.5], [4.1017, 3.2434, 7.6841], [6.1526, 0.0, 8.8681], [6.1526, 6.7399, 6.5], [4.1017, 8.2351, 7.6841], [6.1526, 4.9917, 8.8681], [10.2543, 1.7482, 6.5], [8.2034, 3.2434, 7.6841], [10.2543, 0.0, 8.8681], [10.2543, 6.7399, 6.5], [8.2034, 8.2351, 7.6841], [10.2543, 4.9917, 8.8681], [2.0509, 4.1946, 6.5], [0.0, 0.797, 7.6841], [2.0509, 9.1863, 6.5], [0.0, 5.7887, 7.6841], [6.1526, 4.1946, 6.5], [4.1017, 0.797, 7.6841], [6.1526, 9.1863, 6.5], [4.1017, 5.7887, 7.6841], [10.2543, 4.1946, 6.5], [8.2034, 0.797, 7.6841], [10.2543, 9.1863, 6.5], [8.2034, 5.7887, 7.6841], [-0.0133, 1.7874, 10.0613], [2.0654, 3.2097, 11.2398], [-0.0026, 0.424, 12.8616], [2.2388, 1.7441, 13.6426], [-0.0036, 3.0674, 14.0208], [-0.0219, 6.7781, 10.0542], [2.0426, 8.2347, 11.2223], [0.0001, 5.479, 12.843], [2.348, 6.823, 13.4897], [0.06, 8.0091, 14.1413], [4.115, 1.757, 10.0406], [6.1609, 3.2252, 11.3686], [4.151, -0.0527, 12.4575], [6.1492, 1.7701, 13.7656], [4.0865, 3.2578, 14.9001], [4.1075, 6.7517, 10.0441], [6.1606, 8.2181, 11.3585], [4.1596, 4.9389, 12.4701], [6.1367, 6.7648, 13.7545], [4.1076, 8.2513, 14.9488], [8.2165, 1.761, 10.0449], [10.243, 3.2247, 11.316], [8.1829, -0.0445, 12.4764], [10.0732, 1.7406, 13.6935], [8.1881, 3.2389, 14.8882], [8.2158, 6.7543, 10.0455], [10.2428, 8.2141, 11.3347], [8.1671, 4.9658, 12.4696], [10.093, 6.7386, 13.7176], [8.186, 8.2276, 14.8861], [-0.0066, 4.2825, 10.1818], [2.0341, 0.7391, 11.26], [2.0848, 4.1992, 13.5248], [-0.0142, 9.2779, 10.1876], [2.0273, 5.7286, 11.2501], [2.1131, 9.2584, 13.602], [1.7819, 5.5579, 15.422], [4.1241, 4.2289, 10.0966], [6.1666, 0.7673, 11.2432], [6.1472, 4.2756, 13.8123], [4.1292, 0.7245, 14.735], [4.1231, 9.2201, 10.0876], [6.1578, 5.7609, 11.236], [6.1533, 9.269, 13.7951], [4.135, 5.7302, 14.7807], [8.1861, 4.2304, 10.1026], [10.2798, 0.7384, 11.2717], [10.1977, 4.2504, 13.6474], [8.1645, 0.7108, 14.7466], [8.1893, 9.2246, 10.1048], [10.269, 5.7333, 11.2675], [10.223, 9.2237, 13.6803], [8.1601, 5.7058, 14.7406]]}}}}, "for reference, copper's vacancy on (111), calculated alike": {"migration barrier, eV": {"r²SCAN": 0.74, "PBEsol": 0.75, "RPBE": 0.63}, "activation energy, with its formation, eV": {"r²SCAN": 1.61, "PBEsol": 1.68, "RPBE": 1.35}}, "doubts": ["Some of these results are doubtful; see the notes after them."], "notes_on_the_results": {"doubts": ["In r²SCAN the Al adatom on (10-10) forms for under 0.15 eV, so in equilibrium this face wouldn't stay as it was cut.", "In r²SCAN the Cu vacancy on (10-10) forms for under 0.15 eV, so in equilibrium this face wouldn't stay as it was cut."]}, "run_times": ["r²SCAN relaxation of the crystal, and its stresses in each functional, in the DFT code (5 atoms): 95 s on 16 vCPUs (AMD EPYC).", "r²SCAN relaxation of the clean face in the DFT code (14 atoms): 13 s on 16 vCPUs (AMD EPYC).", "r²SCAN relaxation, 11 runs (83 to 84 atoms): 8 to 18 s each on one H100.", "r²SCAN single point, with a search for lower electronic states, in the DFT code, 18 runs (83 to 84 atoms): 19 to 28 s each on one H100.", "PBEsol single point, with a search for lower electronic states, in the DFT code, 18 runs (83 to 84 atoms): 13 to 24 s each on one H100.", "RPBE single point, with a search for lower electronic states, in the DFT code, 18 runs (83 to 84 atoms): 13 to 24 s each on one H100.", "r²SCAN vibrations in the DFT code (84 atoms): 51 s on one H100.", "search for forms and paths on a learned potential (83 atoms): 1,371 s on 16 vCPUs (AMD EPYC).", "r²SCAN single points on proposed structures in the DFT code, 9 runs (83 atoms): 13 to 18 s each on one H100.", "r²SCAN climbing-image elastic band in the DFT code, 8 runs (83 atoms): 18 to 42 s each on one H100.", "r²SCAN vibrations, for some of the atoms, in the DFT code, 12 runs (83 atoms): 93 to 127 s each on one H100.", "search for forms and paths on a learned potential (83 atoms): 1,052 s on 32 vCPUs (AMD EPYC)."]}